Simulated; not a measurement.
{"formula": "MnVF4", "space_group": "Cmmm", "property": "dielectric response", "method": {"name": "r²SCAN+U (U = 1.7 eV on Mn and 1 eV on V) finite displacements for the vibrations and the Born charges, by forces and Berry phases, and HSE06 perturbation theory for the electronic permittivity, at 0 K, in its magnetic order", "program": "dft", "known_error": "In our tests of this method on magnetic insulators in which HSE06 gave a value, most of them with a U, the electronic permittivity was typically 5% from the measured one (12 crystals, whose mean errors reached 10%), and the static one typically 7% (15, many measured at room temperature, whose mean errors reached 21%)."}, "notes": ["Perturbation theory here doesn't take r²SCAN with spin, so the electronic permittivity is HSE06's, on the same structure.", "The indices and the reflectance, at normal incidence, hold well below the gap and above the vibrations, and the polarisability is by Clausius and Mossotti's relation. A single permittivity is a mean over directions, and the single index and the reflectance follow from the mean electronic permittivity. The principal indices are listed lowest first, and the birefringence is their spread.", "Tensors have x along a and y in the plane of a and b, and a Born tensor is that of the atom at its site's listed position, with a row for each direction of the field. An element's sites are numbered in the structure's order.", "The listed frequencies are harmonic, at Γ and transverse, with each degenerate set given once. Stability away from Γ wasn't calculated.", "The remaining notes are on the crystal's structure and ground state.", "In our tests on five chlorides and bromides, the gap in r²SCAN with a U was up to 1.5 eV too narrow. We have tested no fluoride, whose gap may be several eV too narrow.", "r²SCAN+U can choose the wrong magnetic order, or give one to a crystal that really has none."], "values": {"static_permittivity": 5.51, "electronic_permittivity": 2.34, "ionic_permittivity": 3.17, "refractive_index": 1.53, "principal_refractive_indices": [1.522, 1.523, 1.541], "birefringence": 0.02, "reflectance_below_the_gap": 0.044, "electronic_polarisability_Å3_per_formula_unit": 5.68, "static_permittivity_tensor": [[5.67, 0, 0], [0, 5.34, 0], [0, 0, 5.51]], "electronic_permittivity_tensor": [[2.32, 0, 0], [0, 2.32, 0], [0, 0, 2.38]], "born_charges_e": [{"site": "Mn", "mean": 2.4, "tensor": [[2.5, 0, 0], [0, 2.17, 0], [0, 0, 2.52]]}, {"site": "V", "mean": 2.08, "tensor": [[1.71, 0, 0], [0, 2.18, 0], [0, 0, 2.35]]}, {"site": "F1", "mean": -1.1, "tensor": [[-1.46, 0, 0], [0, -0.58, 0], [0, 0, -1.25]]}, {"site": "F2", "mean": -1.14, "tensor": [[-0.65, 0, 0], [0, -1.6, 0], [0, 0, -1.18]]}], "infrared_active_frequencies_cm-1": [135, 177, 181, 265, 287, 327, 386, 400, 412], "permittivity_that_each_adds": [0.14, 0.45, 0.64, 0.09, 0.01, 0.57, 0.34, 0.55, 0.39], "other_optical_frequencies_cm-1": [53, 209, 247, 319, 387, 486], "highest_polar_longitudinal_frequency_cm-1": 532}, "structure": {"cell": {"a": 6.849, "b": 6.861, "c": 3.286}, "sites": [["Mn", "2a", 0, 0, 0], ["V", "2c", 0.5, 0, 0.5], ["F", "4g", 0.3085, 0, 0], ["F", "4j", 0, 0.1967, 0.5]], "relaxed_in": "r²SCAN+U (U = 1.7 eV on Mn and 1 eV on V)", "starting_structure": "a calculated one from the Alexandria database"}, "ground_state": {"method": "r²SCAN+U", "program": "dft", "energy_above_hull_meV_per_atom": 3, "magnetic_order": "ferrimagnetic"}, "notes_on_the_results": {"notes": ["Of the 3.17 that the ions add to the mean permittivity, 0.64 comes from the vibration at 181 cm⁻¹ (kinetic energy 79% F and 14% Mn), 0.57 from that at 327 cm⁻¹ (70% F and 28% Mn) and 0.55 from that at 400 cm⁻¹ (68% F and 29% V). The lowest vibration that adds 0.1 or more is at 135 cm⁻¹ (42% Mn, 30% V and 28% F), and adds 0.14. The polar vibrations' mean frequency, weighted by what each adds and taken over inverse squares, is 238 cm⁻¹.", "The lowest optical vibration's kinetic energy is 100% F, and the highest one's 100% F.", "The structure's symmetry forbids piezoelectricity.", "For comparison, the crystal was relaxed again and calculated wholly in PBEsol, with a U of 3.9 eV on Mn and 2.4 eV on V. Its volume there is 0.2% smaller. Its gap on the k-mesh is then 1.62 eV. That gives a mean electronic permittivity of 2.57 and a static one of 5.93, with the lowest vibration at 55 cm⁻¹. That relaxation, and any run in PBEsol with phonons or Berry phases, count in this record's times, but not in its values."]}, "run_times": {"this_property": ["r²SCAN+U finite-difference Γ-point phonons with their ground state (6 atoms, 180 k-points, spin-polarised): 34 s on 16 vCPUs (Intel Xeon).", "r²SCAN+U single point with Berry-phase polarisation, 11 runs (6 atoms, 324 k-points, spin-polarised): 13 to 50 s each on 4 vCPUs (Intel Xeon), summing to 4.9 min.", "HSE06 single point (6 atoms, 54 k-points, spin-polarised): 13 s on 16 vCPUs (Intel Xeon).", "HSE06 DFPT permittivity and Born charges with their ground state (6 atoms, 54 k-points, further k-points of its own for the field's response, spin-polarised): 94 s on 16 vCPUs (Intel Xeon).", "PBEsol+U single point, 2 runs (6 atoms, spin-polarised): 7 s (128 k-points) and 13 s (512 k-points) on 4 vCPUs (AMD EPYC).", "PBEsol+U relaxation (6 atoms, 128 k-points, spin-polarised, 6 steps): 11 s on 4 vCPUs (AMD EPYC).", "PBEsol+U single point with band energies, 2 runs (6 atoms, 512 k-points, spin-polarised): 8 s (bands at 12 k-points) and 15 s (bands at 142 k-points) on 4 vCPUs (AMD EPYC).", "PBEsol+U DFPT Γ-point phonons, permittivity and Born charges with their ground state (6 atoms, 180 k-points, further k-points of its own for the field's response, spin-polarised): 26 s on 16 vCPUs (Intel Xeon).", "Together these used 68 vCPU-minutes."]}}